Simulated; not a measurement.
{"formula": "Mn2NiSn3", "space_group": "Cmmm", "property": "Mössbauer parameters", "of": {"nucleus": "119Sn"}, "method": {"name": "r²SCAN", "program": "dft", "known_error": "In our tests its isomer shifts missed 27 measured ones by 0.12 mm/s on average, and its splittings were typically a quarter off, and too large for tin(II)."}, "notes": ["The parameters are for atoms at rest. Velocities are for the γ ray of 23.87 keV. The splitting has the sign of eQVzz, for the excited level's tabulated quadrupole moment Q of −132 mb (Stone, IAEA, INDC(NDS)-0833, 2021). A site's number counts its element's sites in the structure's order.", "The hyperfine field rests on the calculated magnetic order, leaves out its orbital and dipolar parts, and isn't given as a value. At Sb in Pd₂MnSb it was 15% too large (Phys. Rev. C 13, OSTI 7362589).", "The isomer shift is against CaSnO₃ or SnO₂, from the density at the nucleus by a straight line that is fitted to the measured shifts of 27 sites. How well it ranks similar crystals hasn't been tested.", "Spin–orbit coupling is left out, which can move the gradients at and beside Sn. In our tests it moved some heavy elements' by next to nothing, and Bi's in Bi₂Se₃ by over half.", "The gradients are those of the magnetic state, whose order, uneven filling of the orbitals or slight distortion can give a site a gradient or an asymmetry that the structure's symmetry forbids.", "The remaining notes are on the crystal's structure and ground state.", "r²SCAN puts grey tin, the reference for Sn, about 0.1 eV per atom too far below white tin, the metal (against the real difference in Mehl et al., arXiv:2010.07168). So a metal's formation energy can be about 0.1 eV too high for each Sn atom, as our fit to measured intermetallics also finds, with a wide scatter. That changes its energy above the hull only where elemental Sn is a competing phase.", "r²SCAN can give a metal moments that are too large, or that the real one lacks, and can choose the wrong order.", "r²SCAN's large moments on Mn made several metals' volumes over 5% too large in our tests."], "values": {"sites": {"Sn1": {"isomer_shift_mm_per_s": 2.07, "quadrupole_splitting_mm_per_s": -3.07, "Vzz_1e21_V_per_m2": 35.8, "asymmetry": 0.46, "Vzz_axis": "along c", "contact_hyperfine_field_T": null}, "Sn2": {"isomer_shift_mm_per_s": 1.89, "quadrupole_splitting_mm_per_s": 1.59, "Vzz_1e21_V_per_m2": -19.0, "asymmetry": 0.21, "Vzz_axis": "along c", "contact_hyperfine_field_T": null}}, "mean_isomer_shift_mm_per_s": 1.95}, "structure": {"cell": {"a": 5.448, "b": 9.42, "c": 4.465}, "sites": [["Mn", "4e", 0.25, 0.25, 0], ["Ni", "2a", 0, 0, 0], ["Sn", "2b", 0.5, 0, 0], ["Sn", "4j", 0, 0.1622, 0.5]], "relaxed_in": "r²SCAN", "starting_structure": "a calculated one from the Open Quantum Materials Database"}, "ground_state": {"method": "r²SCAN", "program": "dft", "energy_above_hull_meV_per_atom": 50, "magnetic_order": "antiferromagnetic"}, "notes_on_the_results": {"notes": ["At Sn1 the calculation gives a contact hyperfine field of size 15.4 T.", "At Sn2 the calculation gives a contact hyperfine field of zero.", "By Löwdin's projections, Sn1's valence shell holds 1.61 s and 2.85 p electrons, of which the p orbital along the axis of Vzz holds 0.68 electrons, and the two across it 1.09 each on average; Sn2's valence shell holds 1.50 s and 2.94 p electrons, of which the p orbital along the axis of Vzz holds 1.16 electrons, and the two across it 0.89 each on average. These counts move charge from anions to cations, so they compare only between sites with like neighbours, and to about 0.03 electron. In our tests such counts followed large changes of a gradient, but not always those of about 10%. In a few test crystals an s electron was worth about +3.6 mm/s of shift, and a p electron −0.4."]}, "run_times": {"this_property": ["r²SCAN single point with electric field gradients, 2 runs (12 atoms, spin-polarised): 24 s (384 k-points) and 48 s (864 k-points) on 16 vCPUs (AMD EPYC).", "r²SCAN single point (12 atoms, 384 k-points, spin-polarised): 35 s on 16 vCPUs (AMD EPYC).", "Together these used 29 vCPU-minutes."]}}